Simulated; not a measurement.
{"title": "A matched pair for the selective deposition of Ru: Ru(tmm)(CO)₃, with BuSH as the inhibitor, on oxidised Co and on SiO₂", "precursor": "Ru(tmm)(CO)₃ [tricarbonyl(trimethylenemethane)ruthenium]", "inhibitor": "BuSH [butanethiol]", "co-reactant": "H₂ [hydrogen]", "series": ["Selective deposition: Ru(tmm)(CO)₃ [tricarbonyl(trimethylenemethane)ruthenium], after BuSH [butanethiol], on two surfaces. The first is each member in turn, and the second is amorphous SiO₂ with 4.1 OH per nm²", "Selective deposition: Ru(tmm)(CO)₃ [tricarbonyl(trimethylenemethane)ruthenium], after each inhibitor, on two surfaces. The first is wurtzite CoO(0001) with 5.7 bridging OH per nm² (a model of cobalt's native oxide), and the second is amorphous SiO₂ with 4.1 OH per nm²"], "method": "Plane-wave PAW DFT, on periodic slabs. Learned potentials quenched any glass and proposed the poses and paths, and r²SCAN+rVV10 refined the lowest, so it gives the structures, bond lengths and charges. The other functionals' energies are single points on those structures, with hybrids only where the slab has a gap. A lower pose or path may exist, and only a few sorts of first reaction were searched. On a layer those were up to three sorts at what is left of the surface, and one attack on the inhibitor.", "known_errors": "Such calculations failed our test of whether they predict a measured selectivity. A kinetic rule, which we fixed beforehand, turned their energies into a call of growth on one surface, on the other, or with no selectivity. It was right for 22 of 50 published cases (44%), where always saying “no selectivity” is right for 25. Of the 25 selective cases it got 6 and had 3 backwards, and it called 9 of the other 25 selective. Where all the functionals agreed it was right for 19 of 38. On 24 further cases it got 11, as does that same guess. This tests the slabs, the energies and that rule together, and says nothing of any one energy's accuracy. The simpler comparisons of rates that are given here weren't tested themselves, and neither they nor the methods' agreement should be read as a forecast of whether or where a film grows. Each surface is one small, ideal patch, which is taken to stay as it is. A rate is that of the most reactive site that was found, however scarce, so a face with few such sites can seem as reactive as one with many. Steps, grain boundaries, dirt, later reactions, the precursor's decomposition in the gas and the growth of nuclei are left out, so a ratio of first steps' rates isn't a film's selectivity. This method's transition states missed our check against measurements: r²SCAN+rVV10 put 18 of 19, mostly of small molecules on silicon and metals, lower against the gas than experiments do, and was off by 0.38 eV on average (76% of their mean size, or 3.7 decades in a rate at 250 °C), and rev-vdW-DF2 by 0.30 eV (59%). A second check judged r²SCAN+rVV10's mean errors by pass marks that we fixed beforehand. Its measurements are mostly of small molecules, and its desorptions mostly of weakly bound ones, near 200 K. The 55 free-energy barriers to desorption from metals were 22% off, mostly too high, which passes, but is no better than guessing one value for all (rev-vdW-DF2 was 30% off, mostly too low, and misses). Without Au and Ag r²SCAN+rVV10's error is 32%, which would miss. The 31 on bare oxides and graphite were 18% off, which passes (rev-vdW-DF2 was 29% off, and misses). The 20 prefactors of desorption were 1.5 decades off, mostly too high, which only just passes, but is no better than guessing one value for all. The 16 free-energy barriers to a first reaction on metals were 26% off, mostly too low, which misses (rev-vdW-DF2 was 26% off, mostly too low, and misses). The 14 free-energy barriers to a layer's decomposition on metals were 51% off, mostly too high, which misses, and is no better than guessing one value for all (rev-vdW-DF2 was 50% off, and misses). The worst was four times too high, in a perfect layer that left its fragments no free site, and 3 more layers gave no value. The 10 chances that a precursor reacts at a collision were 4.2 decades off, too high in 8, which misses, and is no better than guessing one value for all (rev-vdW-DF2 was 4.0 decades off, too high in 8, and misses). About half of those references are our estimates from the dose that saturates a face, whereas the calculation is for its best site. The 12 chances that H₂ or CH₄ reacts at a collision with a metal were 1.6 decades off, too high in 12, which passes (rev-vdW-DF2 was 1.0 decades off, too high in 10, and passes). The 43 full layers' densities were 27% off, which misses. On metals the outcome was right for 42 of 43 molecules that react on heating, and 18 of 27 that leave whole, which misses. Another 5 of its slowest cases hadn't ended. No rate was checked for a precursor of Mo, Ru or Hf, on a native oxide, or for any precursor on a layer. On the cobalt oxide, rev-vdW-DF2 and optB88-vdW nearly close the slab's gap (to 0.1 and 0.2 eV, against 0.9 in r²SCAN+rVV10 and 2.6 in HSE06-D3(BJ)), so their values there deserve less trust. For two layers' loss by heat they put the products 0.4 to 1.1 eV (18 to 36%) below r²SCAN+rVV10's, where HSE06-D3(BJ) put them 0.3 eV above. The SiO₂ slab isn't in its lowest form. The values here count from the slab as it was prepared, unless they say otherwise.", "definitions": "Energies are electronic ones, in eV, with no zero-point term. A binding energy, a top and a reaction energy count from the surface and the molecule apart, and are negative where they lie lower. A reaction's top is its highest saddle, or what stands in for one, and its products may lie higher still. Its barrier is that top above the whole molecule's bound state, as it's given. No barrier was searched between that state and the gas or a path's start, so the desorption barrier is taken as the binding's size. A reaction's values are those of the site where its path was followed, and its product may lie lower at another. A table of the fastest reaction's rates takes each method's own fastest at each temperature. But on a layer each reaction's way in from the gas was followed too, and gives the top where it's the harder step. A layer's loss counts from the intact layer, with any co-reactant apart. It's that of one of the better-held molecules, so a weaker one may go sooner, and the last ones later. A method that has no value for it is given r²SCAN+rVV10's in the fates. Those and the uptakes are a freshly dosed layer's, before any co-reactant. A star marks what is bound to the surface, and ·H a molecule or ligand that has taken up a hydrogen.", "rates": {"about": "Rates are by transition-state theory, from each named method's energies on r²SCAN+rVV10's structures, with a value for each temperature. The spread is the range of the methods' logarithms. rev-vdW-DF2 and optB88-vdW are close kin, so their agreement shows little. Gases are ideal, with their translation, rigid rotation, symmetry number and spin. Calculated vibrations are r²SCAN+rVV10's harmonic ones, of the whole molecule and of the surface's light atoms that it engages. A small imaginary one counts as real, and any under 50 cm⁻¹ is raised to that. Vibrations from the clean face are r²SCAN+rVV10's harmonic ones for the same sort of state without the inhibitor, so they leave out any entropy that crowding takes. Estimated vibrations come from a rule of ours, which turns a gas's rigid motions into soft vibrations and is fitted to calculated ones, so their prefactors are only typical ones. On 919 calculated states, most of them outside that fit, it misses the free energy's thermal part by 12% on average (about 13-fold in a rate at 280 °C), and by far more with bulky ligands, so it's shifted to match a like calculated state where there is one. For a bulky precursor that is bonded or reacting on an insulator's layer, that shift instead comes from fits of ours to how tightly its structure is held, made on about 4,000 calculated states. With each face left out in turn, they miss those states' thermal part by 5% on average (about threefold in a rate at 250 °C). They're less sure in the most crowded states, and at a top that is no saddle. Every site is taken to cover 0.2 nm², to match the calculated one, to ignore its neighbours and to trap each molecule that strikes it while it's empty. Desorption follows from that by detailed balance. “At once” marks a constant over kT/h, about 10¹³ s⁻¹, where this theory fails and no spread is given. A reaction's rate is how fast an unreacted site is converted for good, if that were its only reaction. A product can fall back until its by-product leaves, or until a further step uses it up, which is assumed to take a second. Only the time that a site spends unreacted is counted, so a rate can exceed that step's. A layer's group that leaves as a molecule counts as lost only once it's in the gas. The rate includes the wait for a molecule, so it can't exceed the collisions, and methods that all reach that limit may still differ on the barrier. Tunnelling, other conformers and a weakly bound molecule's free gliding are left out, so the spread isn't the whole error. These are single steps on an ideal face, and not rates of growth.", "celsius": [150, 250, 350], "pressures_Pa": {"precursor": 10, "inhibitor": 100, "co-reactant": 100}}, "surfaces": {"oxidised Co": {"is": "wurtzite CoO(0001) with 5.7 bridging OH per nm² (a model of cobalt's native oxide)", "note": "A real native oxide is disordered, has the metal beneath it, and is closer to Co(OH)₂ and rock-salt CoO, whose Co has six bonds. Wurtzite stands in for those because a rock-salt slab had several orbital states within about 0.1 eV, between which repeated runs differed. No Hubbard U is applied to Co.", "slab's_band_edges_from_the_vacuum_eV": {"r²SCAN+rVV10": {"highest_filled": -4.19, "lowest_empty": -3.25}, "HSE06-D3(BJ)": {"highest_filled": -5.26, "lowest_empty": -2.65}}}, "SiO₂": {"is": "amorphous SiO₂ with 4.1 OH per nm²", "note": "This is one patch of 1.5 nm² of one glass, whose sites differ from each other and from other patches'. It has strained small rings, and hollows about 5 Å deep.", "its_form_here": "These are the values of another form of the surface, 0.02 eV below the prepared one in r²SCAN+rVV10, to which it relaxed once a molecule was taken off.", "slab's_band_edges_from_the_vacuum_eV": {"r²SCAN+rVV10": {"highest_filled": -7.92, "lowest_empty": -1.73}, "HSE06-D3(BJ)": {"highest_filled": -8.86, "lowest_empty": -1.55}}}}, "precursor_on_the_clean_surfaces": {"oxidised Co": {"cell": "1.40 nm², 120 atoms before the gas, 1×1 k-points and 540 eV", "whole_molecule": {"held_by": "no bond or hydrogen bond, going by distances", "shortest_distances_Å": {"its H to the face's Co": 2.53}, "bader_charge_of_the_bound_molecule_e": -0.04, "binding_energy_eV": {"r²SCAN+rVV10": -0.68, "rev-vdW-DF2": -0.44, "optB88-vdW": -0.66, "HSE06-D3(BJ)": -0.67, "spread": "0.24 eV (35%)"}, "vibrations": "calculated", "desorption": {"log10_prefactor_per_second_at_250_C": 17.1, "log10_rate_constant_per_second": {"r²SCAN+rVV10": [10.3, 11.6, 12.4], "rev-vdW-DF2": ["at once", "at once", "at once"], "optB88-vdW": [10.5, 11.7, 12.6], "HSE06-D3(BJ)": [10.3, 11.6, 12.5]}}}, "fastest_reaction_by_r²SCAN+rVV10_at_250_C": {"equation": "Ru(tmm)(CO)₃ → C₇H₅O₃Ru* + H*, by C–H scission, and then H₂O leaves to the gas, taking the face's OH with it", "sort": "scission of one of its C–H bonds", "lengths_at_its_top_Å": {"C–H, parting": 1.42, "H–O, forming": 1.23, "C–Co, forming": 2.12}, "desorption_barrier_of_the_by_product_eV": {"r²SCAN+rVV10": 1.34, "rev-vdW-DF2": 1.1, "optB88-vdW": 1.15, "HSE06-D3(BJ)": 1.38, "spread": "0.28 eV (21%)"}, "vibrations": "calculated and estimated", "log10_prefactor_per_second_at_250_C": 12.5}, "other_reactions": [{"equation": "O–H* + Ru(tmm)(CO)₃ → O–Ru(CO)₃(tmm·H)*"}, {"equation": "Ru(tmm)(CO)₃ → Ru(tmm)(CO)₂* + CO"}]}, "SiO₂": {"cell": "1.45 nm², 101 atoms before the gas, 1×1 k-points and 540 eV", "whole_molecule": {"held_by": "1 hydrogen bond between its O and the face's H", "shortest_distances_Å": {"its O to the face's H": 2.04}, "bader_charge_of_the_bound_molecule_e": 0.04, "binding_energy_eV": {"r²SCAN+rVV10": -0.86, "rev-vdW-DF2": -0.73, "optB88-vdW": -1.06, "HSE06-D3(BJ)": -0.93, "ωB97M-V": -0.89, "spread": "0.33 eV (38%)"}, "vibrations": "calculated", "desorption": {"log10_prefactor_per_second_at_250_C": 17.6, "log10_rate_constant_per_second": {"r²SCAN+rVV10": [8.8, 10.5, 11.6], "rev-vdW-DF2": [10.3, 11.7, 12.7], "optB88-vdW": [6.3, 8.5, 9.9], "HSE06-D3(BJ)": [7.9, 9.8, 11.0], "ωB97M-V": [8.4, 10.2, 11.4], "spread": [4.0, 3.2, 2.8]}}}, "fastest_reaction_by_r²SCAN+rVV10_at_250_C": {"equation": "O–H* + Ru(tmm)(CO)₃ → O–Ru(CO)₃(tmm·H)*", "doubts": ["Some of these results are doubtful; see the notes after them."], "sort": "addition of the face's O–H to its tmm ligand and its Ru", "lengths_at_its_top_Å": {"O–H, parting": 1.51, "H–C, forming": 1.3, "Ru–O, forming": 3.41}, "bader_charge_of_the_gas's_atoms_at_its_end_e": 0.73, "vibrations": "calculated", "log10_prefactor_per_second_at_250_C": 12.0, "notes_on_the_results": {"doubts": ["By r²SCAN+rVV10 at 250 °C its product mostly falls back, so its rate rests on the assumed further step, and would be higher if that is quicker.", "Its reaction energy is that of a lower form of the product, to which no way was calculated."]}}, "other_reactions": [{"equation": "Ru(tmm)(CO)₃ → Ru(tmm)(CO)₂* + CO", "doubts": ["Some of these results are doubtful; see the notes after them."], "notes_on_the_results": {"doubts": ["Its saddle is very loose, or another motion's."]}}]}}, "inhibitor_on_the_clean_surfaces": {"oxidised Co": {"cell": "1.40 nm², 120 atoms before the gas, 1×1 k-points and 540 eV", "doubts": ["Some of these results are doubtful; see the notes after them."], "whole_molecule": {"held_by": "1 bond between its S and the face's Co and 1 hydrogen bond between its H and the face's O", "shortest_distances_Å": {"its S to the face's Co": 2.34, "its H to the face's O": 2.02}, "bader_charge_of_the_bound_molecule_e": 0.06, "binding_energy_eV": {"r²SCAN+rVV10": -1.12, "rev-vdW-DF2": -1.09, "optB88-vdW": -1.26, "HSE06-D3(BJ)": -1.03, "spread": "0.23 eV (21%)"}, "vibrations": "calculated", "desorption": {"log10_prefactor_per_second_at_250_C": 17.5, "log10_rate_constant_per_second": {"r²SCAN+rVV10": [5.1, 7.5, 9.1], "rev-vdW-DF2": [5.5, 7.8, 9.3], "optB88-vdW": [3.5, 6.2, 8.0], "HSE06-D3(BJ)": [6.3, 8.4, 9.9], "spread": [2.8, 2.2, 1.9]}}}, "fastest_reaction_by_r²SCAN+rVV10_at_250_C": {"equation": "OH* + BuSH → SBu* + H₂O", "sort": "condensation of its S–H with the face's O–H group", "lengths_at_its_top_Å": {"S–H, parting": 1.37, "H–O, forming": 1.88, "Co–S, forming": 2.35}, "the_same_with_the_product_settled_to_a_lower_form_which_the_rates_do_not_use_eV": {"r²SCAN+rVV10": -0.83, "rev-vdW-DF2": -0.86, "optB88-vdW": -0.93, "HSE06-D3(BJ)": -0.93, "spread": "0.10 eV (12%)"}, "desorption_barrier_of_the_by_product_eV": {"r²SCAN+rVV10": 1.06, "rev-vdW-DF2": 0.77, "optB88-vdW": 0.87, "HSE06-D3(BJ)": 0.97, "spread": "0.29 eV (27%)"}, "vibrations": "calculated", "log10_prefactor_per_second_at_250_C": 12.5}, "other_reactions": [{"equation": "BuSH → SBu* + H*, by S–H scission", "doubts": ["Some of these results are doubtful; see the notes after them."], "notes_on_the_results": {"doubts": ["At 250 °C its product mostly falls back.", "Another proposed path, which might be lower, came to nothing in DFT.", "Its top has no imaginary vibration among the atoms that were moved, so it's very flat, or needs more of the face to move.", "Its reaction energy is that of a lower form of the product, to which no way was calculated."]}}], "notes_on_the_results": {"doubts": ["The face has rearranged under the bound molecule, in that 1 of its Co–O bonds parted. The binding includes that, and no barrier to it was searched for."]}}, "SiO₂": {"cell": "1.45 nm², 101 atoms before the gas, 1×1 k-points and 540 eV", "whole_molecule": {"held_by": "2 hydrogen bonds between its S and the face's H", "shortest_distances_Å": {"its S to the face's H": 2.17}, "bader_charge_of_the_bound_molecule_e": 0.09, "binding_energy_eV": {"r²SCAN+rVV10": -0.94, "rev-vdW-DF2": -0.9, "optB88-vdW": -1.14, "HSE06-D3(BJ)": -1.03, "ωB97M-V": -0.94, "spread": "0.24 eV (26%)"}, "vibrations": "calculated", "desorption": {"log10_prefactor_per_second_at_250_C": 17.4, "log10_rate_constant_per_second": {"r²SCAN+rVV10": [7.6, 9.5, 10.8], "rev-vdW-DF2": [8.1, 9.9, 11.1], "optB88-vdW": [5.2, 7.5, 9.1], "HSE06-D3(BJ)": [6.5, 8.6, 10.0], "ωB97M-V": [7.6, 9.5, 10.8], "spread": [2.9, 2.4, 2.0]}}}, "fastest_reaction_by_r²SCAN+rVV10_at_250_C": {"equation": "OH* + BuSH → SBu* + H₂O", "sort": "condensation of its S–H with the face's O–H group", "lengths_at_its_top_Å": {"S–H, parting": 1.68, "Si–O, parting": 1.74, "H–O, forming": 1.16, "Si–S, forming": 2.47}, "desorption_barrier_of_the_by_product_eV": {"r²SCAN+rVV10": 0.2, "rev-vdW-DF2": 0.06, "optB88-vdW": 0.13, "HSE06-D3(BJ)": 0.06, "ωB97M-V": 0.17, "spread": "0.14 eV (70%)"}, "vibrations": "calculated", "log10_prefactor_per_second_at_250_C": 11.9}, "other_reactions": [{"equation": "BuSH → SBu* + H*, by S–H scission, opening one of the face's Si–O bonds", "notes_on_the_results": {"doubts": ["At 250 °C its product mostly falls back.", "A path with a saddle 0.12 eV lower was passed over, for its poorer product or its other stages."]}}]}}, "inhibitor_layers": {"oxidised Co": {"form": "a layer of C₄H₉S from BuSH, held by S–Co bonds, in place of some of the face's OH (BuSH + OH* → C₄H₉S* + H₂O)", "molecules_in_the_cell": 8, "molecules_per_nm2": 5.7, "height_Å": 6.3, "bonds_to_the_face": {"S–Co": {"for_each_molecule": 2.0, "mean_Å": 2.33}}, "share_of_the_face_hidden_from_above": 0.99, "widest_opening_from_above_Å": 0.4, "widest_opening_with_one_missing_Å": 1.8, "energy_of_adding_the_first_eV": {"r²SCAN+rVV10": -0.87, "rev-vdW-DF2": -0.94, "optB88-vdW": -1.01, "HSE06-D3(BJ)": -0.94, "spread": "0.14 eV (16%)"}, "loss_by_heat": {"equation": "C₄H₉S* → C₄H₈ + SH*", "reaction_energy_with_the_by_product_in_the_gas_eV": {"r²SCAN+rVV10": 1.23, "rev-vdW-DF2": 1.14, "optB88-vdW": 1.32, "HSE06-D3(BJ)": 1.21, "spread": "0.18 eV (15%)"}, "vibrations": "calculated"}, "loss_by_H₂": {"equation": "C₄H₉S* + H₂ → BuSH + H*", "doubts": ["Some of these results are doubtful; see the notes after them."], "reaction_energy_with_the_by_product_in_the_gas_eV": {"r²SCAN+rVV10": 1.83, "rev-vdW-DF2": 1.5, "optB88-vdW": 1.81, "HSE06-D3(BJ)": 1.91, "spread": "0.41 eV (22%)"}, "vibrations": "calculated", "log10_rate_per_molecule_per_second": {"r²SCAN+rVV10": [-12.2, -8.6, -6.6], "rev-vdW-DF2": [-9.3, -6.9, -5.2], "optB88-vdW": [-11.9, -7.9, -5.7], "HSE06-D3(BJ)": [-13.3, -9.7, -7.6], "spread": [4.0, 2.8, 2.4]}, "notes_on_the_results": {"doubts": ["Bonds changed as its surface was relaxed, so that may differ from its description.", "Its saddle is DFT's version of a proposed path's top, and wasn't joined to the reactants and the product, so a higher one may lie on the way.", "This is of H₂'s binding. No bound state of the whole molecule was found."]}}}, "SiO₂": {"form": "a layer of C₄H₉S from BuSH, held by S–Si bonds, in place of some of the face's OH (BuSH + OH* → C₄H₉S* + H₂O)", "molecules_in_the_cell": 5, "molecules_per_nm2": 3.4, "height_Å": 3.5, "bonds_to_the_face": {"S–Si": {"for_each_molecule": 1.0, "mean_Å": 2.11}}, "share_of_the_face_hidden_from_above": 0.94, "widest_opening_from_above_Å": 1.6, "widest_opening_with_one_missing_Å": 2.4, "face's_protons_left_in_the_cell": {"O–H": 1}, "energy_of_adding_the_first_eV": {"r²SCAN+rVV10": 0.24, "rev-vdW-DF2": 0.19, "optB88-vdW": 0.06, "HSE06-D3(BJ)": 0.06, "ωB97M-V": 0.2, "spread": "0.18 eV (75%)"}, "notes_on_the_results": {"doubts": ["By r²SCAN+rVV10 this form wouldn't be taken up in 100 s at 100 Pa and then stay for a second, between 100 and 300 °C, so the layer may not form.", "At 200 °C, with the inhibitor at 100 Pa and what it gives off at 0.1 Pa, this layer's free energy is about 1.7 eV a cell above that of the clean face, by r²SCAN+rVV10 and a lone molecule's thermal terms. So it would fill only with more of the inhibitor, or less of that gas."]}}}, "precursor_on_a_full_layer": {"oxidised Co": {"cell": "1.40 nm², with 216 atoms in the slab and its layer, 1×1 k-points and a cutoff of 540 eV", "not_searched": ["The layer leaves no site for addition of the face's O–H to its tmm ligand and its Ru."], "whole_molecule": {"held_by": "no bond or hydrogen bond, going by distances", "shortest_distances_Å": {"its H to an inhibitor's H": 2.36}, "height_of_its_Ru_above_the_undisturbed_layer's_highest_heavy_atom_Å": 3.7, "bader_charge_of_the_bound_molecule_e": -0.01, "binding_energy_eV": {"r²SCAN+rVV10": -0.38, "rev-vdW-DF2": -0.32, "optB88-vdW": -0.5, "HSE06-D3(BJ)": -0.34, "spread": "0.18 eV (47%)"}, "vibrations": "estimated", "desorption": {"log10_rate_constant_per_second": {"r²SCAN+rVV10": ["at once", "at once", "at once"], "rev-vdW-DF2": ["at once", "at once", "at once"], "optB88-vdW": [12.9, "at once", "at once"], "HSE06-D3(BJ)": ["at once", "at once", "at once"]}}}}, "SiO₂": "It wasn't calculated, since this layer isn't shown to stay at any of these temperatures, by any of the methods."}, "precursor_on_a_layer_with_one_molecule_missing": {"oxidised Co": {"cell": "1.40 nm², with 204 atoms in the slab and its layer, 1×1 k-points and a cutoff of 540 eV", "whole_molecule": {"held_by": "no bond or hydrogen bond, going by distances", "shortest_distances_Å": {"its H to an inhibitor's H": 2.25}, "height_of_its_Ru_above_the_undisturbed_layer's_highest_heavy_atom_Å": 2.2, "bader_charge_of_the_bound_molecule_e": -0.01, "binding_energy_eV": {"r²SCAN+rVV10": -0.51, "rev-vdW-DF2": -0.41, "optB88-vdW": -0.66, "HSE06-D3(BJ)": -0.46, "spread": "0.25 eV (49%)"}, "vibrations": "estimated", "desorption": {"log10_rate_constant_per_second": {"r²SCAN+rVV10": [12.8, "at once", "at once"], "rev-vdW-DF2": ["at once", "at once", "at once"], "optB88-vdW": [11.1, 12.3, "at once"], "HSE06-D3(BJ)": ["at once", "at once", "at once"]}}}, "fastest_reaction_by_r²SCAN+rVV10_at_250_C": {"doubts": ["Its way in between the inhibitors wasn't followed all the way from the gas, and may have a higher point.", "Some of these results are doubtful; see the notes after them."], "sort": "addition of the face's O–H to its tmm ligand and its Ru", "lengths_at_its_top_Å": {"O–H, parting": 1.6, "H–C, forming": 1.16, "Ru–O, forming": 2.15}, "reaction_energy_eV": {"r²SCAN+rVV10": 0.92, "rev-vdW-DF2": 1.37, "optB88-vdW": 1.02, "HSE06-D3(BJ)": 1.04, "spread": "0.45 eV (49%)"}, "vibrations": "estimated", "log10_prefactor_per_second_at_250_C": 10.4, "notes_on_the_results": {"doubts": ["A constrained structure stands in for its transition state, so its rate is rough.", "Its top is a structure with its reacting bonds held near the proposed lengths, since DFT's own scan from there met no smooth crest (a tenth of such scans rose by over 0.2 eV and then fell).", "Other bonds changed too, or an inhibitor was pushed up, and the energies include that."]}}, "other_reactions": [{"equation": "Ru(tmm)(CO)₃ → Ru(tmm)(CO)₂* + CO", "doubts": ["Its way in between the inhibitors wasn't followed all the way from the gas, and may have a higher point.", "Some of these results are doubtful; see the notes after them."], "r²SCAN+rVV10": {"reaction_energy_with_the_by_product_in_the_gas_eV": 1.64}, "notes_on_the_results": {"doubts": ["Other bonds changed too, or an inhibitor was pushed up, and the energies include that."]}}]}, "SiO₂": "It wasn't calculated, since this layer isn't shown to stay at any of these temperatures, by any of the methods."}, "comparison": {"about": "These are calculated steps on ideal slabs, and no forecast of whether or where a film grows, even where the methods agree. A rule that we built on such steps called 22 of 50 published cases of selective deposition rightly (44%), where always saying “no selectivity” gets 25. What follows comes from the same states as the rates above. The precursor's uptake is how often an empty site gains it for at least a second. Where the bound molecule stays that long, every collision is assumed to count, less any that a calculated saddle before that state turns back. Otherwise it's the collisions times the chance of its likeliest reaction that leaves its central atom there. It has a range where a product can fall back or carry that atom off, or where the whole molecule, if it ignored its neighbours, would fill most sites but leaves within a second, as the further step that uses that state up takes a second or no time. Where r²SCAN+rVV10 has a by-product leave within that second, its calculated exit is the further step, and gives no range. By our own criterion the inhibitor stays where a lone molecule takes the layer's form within 100 s at 100 Pa, and then can't return to the gas within a second. A form that loses an H to a metal, or an acidic one to a bare metallic nitride's N or a metal's adsorbed O (whose hop to the metal is assumed), stays instead unless it's over 0.2 eV uphill in free energy, with that H adsorbed or gone as H₂ at 0.1 Pa, and always where we lack the H's energy. The layer is then taken to be complete, unless heat removes one of its molecules, or takes one over the top of a scission on a metal (other than a β hydrogen's), within a second, which may only thin it, and the precursor then has no rate. Nor has it where a form that wouldn't last crosses such a top, or loses one of two fragments other than H, sooner than it returns to the gas. Otherwise, where no form stays the surface is taken to be clean, though a few molecules may still break there, and where only another form does, whose layer wasn't calculated, the precursor has no rate. A layer is full by our own cut-off on what a further molecule gains, and a missing molecule's site is as it was before the inhibitor came. Further bonds, cross-links and reactions of a molecule's leftover ligands are left out, and only a few sorts of loss were searched. A form that has given off a by-product is assumed not to return, though on a hydroxylated oxide it might, by taking a neighbouring OH's proton.", "the_inhibitor's_fate": {"oxidised Co": {"r²SCAN+rVV10": ["stays", "stays", "stays"], "rev-vdW-DF2": ["stays", "stays", "stays"], "optB88-vdW": ["stays", "stays", "stays"], "HSE06-D3(BJ)": ["stays", "stays", "stays"]}, "SiO₂": {"r²SCAN+rVV10": ["reacts too slowly to stay", "reacts too slowly to stay", "reacts too slowly to stay"], "rev-vdW-DF2": ["reacts too slowly to stay", "reacts too slowly to stay", "reacts too slowly to stay"], "optB88-vdW": ["reacts too slowly to stay", "reacts too slowly to stay", "reacts too slowly to stay"], "HSE06-D3(BJ)": ["reacts too slowly to stay", "reacts too slowly to stay", "reacts too slowly to stay"], "ωB97M-V": ["reacts too slowly to stay", "reacts too slowly to stay", "reacts too slowly to stay"]}}, "log10_of_the_precursor's_uptake_on_oxidised Co_over_that_on_SiO₂": {"without the inhibitor": {"r²SCAN+rVV10": ["-4.0 to -0.3", "-3.5 to 0.7", "-2.9 to 2.7"], "rev-vdW-DF2": ["-3.5 to -2.3", "-2.0 to -0.3", "-1.0 to 2.5"], "optB88-vdW": ["-6.5 to -3.0", "-4.4 to -0.6", "-3.0 to 1.7"], "HSE06-D3(BJ)": ["-7.6 to -2.9", "-5.3 to -0.7", "-3.7 to 1.7"], "spread": [4.1, 3.3, 2.7]}}, "at_250_C": {"the inhibitor": "By r²SCAN+rVV10, on oxidised Co the inhibitor stays, and on SiO₂ it reacts too slowly to stay.", "without the inhibitor": "By r²SCAN+rVV10, on oxidised Co the precursor is taken up by reacting (Ru(tmm)(CO)₃ → C₇H₅O₃Ru* + H*, by C–H scission, and then H₂O leaves to the gas, taking the face's OH with it), at about 10^-7 s⁻¹, or at about 10^-3 s⁻¹ if the product of another path (O–H* + Ru(tmm)(CO)₃ → O–Ru(CO)₃(tmm·H)*), which can fall back, is used up at once. On oxidised Co part of that reaction's way has no calculated top, so the rate may be too high. On oxidised Co that reaction may have an easier way than the one that is given, so the rate may be too low. On SiO₂ the precursor is taken up by reacting (O–H* + Ru(tmm)(CO)₃ → O–Ru(CO)₃(tmm·H)*), at about 10^-4 s⁻¹. Its calculated uptake is left undecided between the two by all 4 methods."}}, "run_times": {"about": "Measured hours of all the calculations that this pair draws on, most of which other records share. A card is a GPU.", "programs": ["dft", "dft", "PET-MAD-S 1.6.0", "PET-OMat-S 1.0.0", "simple-dftd3 1.7"], "r²SCAN+rVV10": {"core_hours": 1700.39, "card_hours": 3.6}, "rev-vdW-DF2": {"core_hours": 106.08}, "optB88-vdW": {"core_hours": 87.1}, "HSE06-D3(BJ)": {"core_hours": 465.39, "card_hours": 0.46}, "ωB97M-V": {"core_hours": 5.22, "card_hours": 0.27}, "searches, and other runs": {"core_hours": 621.46, "card_hours": 0.41}}}